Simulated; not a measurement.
{"formula": "Na2SO4·8H2O", "space_group": "P-1", "property": "effective masses", "method": {"name": "r²SCAN+rVV10 without spin–orbit coupling or phonons, as the bare bands' conductivity masses, averaged over each edge's carriers at 300 K", "program": "The DFT code and BoltzTraP2 26.3.1", "known_error": "We have no test on bands as narrow as its holes', whose masses depend strongly on the functional, and whose real carriers often hop as small polarons, while in our tests the electrons' masses of 12 semiconductors were 8% off HSE06's."}, "notes": ["A carrier's mass is the harmonic mean over directions.", "The distance to the next band is the least at one k-point, among the states within 0.1 eV of the edge.", "A density-of-states mass gives the effective density of states at 300 K, and can lie under the conductivity mass where a band isn't parabolic.", "Values are capped at 50 mₑ. A heavier mass is only rough, and the interpolation's noise can make it far too light.", "Coordinates of k are in the reciprocal axes of the conventional cell.", "The remaining notes are on the crystal's structure and ground state.", "The gap in r²SCAN+rVV10 is typically 20 to 30% too narrow, by our tests."], "caution": "Some of these results are doubtful; see the notes after them.", "structure": {"cell": {"a": 7.857, "b": 8.042, "c": 8.196, "alpha": 85.75, "beta": 85.96, "gamma": 88.37}, "sites": [["Na", "1a", 0, 0, 0], ["Na", "1f", 0.5, 0, 0.5], ["Na", "2i", 0.1353, 0.5915, 0.8183], ["H", "2i", 0.0567, 0.6631, 0.508], ["H", "2i", 0.1132, 0.4024, 0.4046], ["H", "2i", 0.1252, 0.2526, 0.7129], ["H", "2i", 0.1369, 0.1176, 0.456], ["H", "2i", 0.1661, 0.9219, 0.6911], ["H", "2i", 0.1681, 0.9443, 0.391], ["H", "2i", 0.2034, 0.3094, 0.1012], ["H", "2i", 0.2502, 0.2409, 0.9345], ["H", "2i", 0.3021, 0.9147, 0.8178], ["H", "2i", 0.3084, 0.3097, 0.6407], ["H", "2i", 0.4003, 0.0918, 0.1501], ["H", "2i", 0.4178, 0.6605, 0.454], ["H", "2i", 0.4419, 0.6507, 0.9153], ["H", "2i", 0.4643, 0.9092, 0.1698], ["H", "2i", 0.4896, 0.3307, 0.3867], ["H", "2i", 0.4935, 0.4835, 0.8376], ["S", "2i", 0.2124, 0.6688, 0.204], ["O", "2i", 0.0323, 0.3116, 0.4069], ["O", "2i", 0.1075, 0.8236, 0.2147], ["O", "2i", 0.1322, 0.5499, 0.1059], ["O", "2i", 0.1837, 0.8838, 0.805], ["O", "2i", 0.1962, 0.0104, 0.48], ["O", "2i", 0.2199, 0.3226, 0.7305], ["O", "2i", 0.2286, 0.5909, 0.374], ["O", "2i", 0.2284, 0.2048, 0.0512], ["O", "2i", 0.3866, 0.7077, 0.1301], ["O", "2i", 0.4413, 0.5938, 0.8144], ["O", "2i", 0.4843, 0.2895, 0.5027], ["O", "2i", 0.4884, 0.0206, 0.2009]], "relaxed_in": "r²SCAN+rVV10", "starting_structure": "a calculated one from the Materials Project"}, "values": {"electron_mass_mₑ": 0.52, "electron_masses_by_direction_mₑ": {"at 13° from [10−1]": 0.51, "at 23° from [01−1]": 0.53, "at 17° from [111]": 0.54}, "electron_density_of_states_mass_mₑ": 0.52, "effective_density_of_conduction_states_at_300_K_per_cm3": 9.4e+18, "conduction_bottom_at": "Γ", "distance_to_the_next_conduction_band_eV": 2.16, "hole_mass_mₑ": "over 50", "hole_masses_by_direction_mₑ": {"at 19° from [1−10]": "over 50", "at 9° from [110]": "over 50", "at 17° from the normal to the ab plane": "over 50"}, "hole_density_of_states_mass_mₑ": 29, "effective_density_of_valence_states_at_300_K_per_cm3": 3.9e+21, "valence_top_at": "zone-boundary point k = (0, 0.5, 0.5)", "distance_to_the_next_valence_band_eV": 0.0}, "ground_state": {"method": "r²SCAN+rVV10", "program": "dft", "energy_above_hull_meV_per_atom": 0, "magnetic_order": "none"}, "notes_on_the_results": {"notes": ["Holes, whose edge lies at the zone-boundary point k = (0, 0.5, 0.5): 58 mₑ at 19° from [1−10], 64 at 9° from [110] and 120 at 17° from the normal to the ab plane, with a harmonic mean of 73. Their density-of-states mass, with all bands and valleys, is 28.9 mₑ. At the edge's own wavevector, the next band lies 0.07 eV lower. Among the states within 0.1 eV of the edge, that vertical distance falls to zero.", "HSE06 puts the valence top at Γ, so the holes' masses may differ from these."]}, "run_times": {"this_property": ["r²SCAN+rVV10 single point with band energies, 6 runs (62 atoms, 3×3×3 k-mesh): from 14 s (bands at 1 k-point) to 69 s (bands at 320 k-points) on 16 vCPUs (AMD EPYC), summing to 4.1 min.", "BoltzTraP2, band interpolation and Boltzmann transport (62 atoms, 9 bands, 572 irreducible k-points): 7 s on 4 vCPUs (AMD EPYC).", "Together these used 66 vCPU-minutes."]}}